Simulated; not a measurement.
{"formula": "Rb3InTh2Te6", "space_group": "C2/m", "property": "orbital make-up of the electronic states", "method": {"name": "r²SCAN+rVV10, with Löwdin's projections of the states", "program": "our DFT code", "known_error": "In our tests on 61 crystals, our DFT code and VASP agreed within 0.05 eV on a centre and 1 point on a share nine times in ten, but another choice of orbitals often changes a share by 10 to 60% of itself, and typically moves a centre by 0.1 eV, or by 0.3 for an early metal's d and 0.7 for a metal's p."}, "notes": ["Our DFT code projects the states on free atoms' orbitals, made orthogonal by Löwdin's method, and our own script averages over energy, so counts and shares are approximate.", "A shell's centre is the mean energy of the middle 80% of its filled states, over all its element's atoms, and its marks are the means around their 10% and 90% points. Its count includes its share of the bonds, so a formally empty shell has one too.", "The shares of the highest filled and the lowest empty state are means over any states that are degenerate with them. Those within 0.3 eV can differ, since a flatter band nearby can outweigh that state.", "In reality the 5f states of Th are much changed by spin–orbit coupling and by correlation, which are left out, so their figures are only a rough guide.", "The rest of the states lies in shells that aren't named, such as most elements' outer s, or in no orbital, as between the atoms. Most metals' empty p shells aren't projected on, so their neighbours' counts and shares take in part of that weight.", "The d shell of Th is wide enough to take in part of the neighbours' states, so its weight in the filled states can be too high.", "The f shell of Th is empty in the free atom, so its count is mixed in from other states, and its weight in the filled states depends much on the projection.", "r²SCAN puts the empty f levels of Th too low, so their share of the lowest empty states can be too high.", "These states are calculated without spin–orbit coupling, which would split In 5p, Rb 4p, Te 5p, Th 5f and Th 6d.", "The remaining notes are on the crystal's structure and ground state.", "Without spin–orbit coupling, a narrow gap in r²SCAN+rVV10 of a compound of Sb, Te, Hg or Tl can be too wide as well as too narrow."], "structure": {"cell": {"a": 21.314, "b": 4.644, "c": 10.073, "beta": 105.44}, "sites": [["Rb", "2a", 0, 0, 0], ["Rb", "4i", 0.3448, 0, 0.6628], ["In", "2c", 0, 0, 0.5], ["Th", "4i", 0.3355, 0, 0.1681], ["Te", "4i", 0.1689, 0, 0.6255], ["Te", "4i", 0.1772, 0, 0.0591], ["Te", "4i", 0.48, 0, 0.2531]], "relaxed_in": "r²SCAN+rVV10", "starting_structure": "a calculated one from the Alexandria database"}, "values": {"filled_shells": {"Rb 4p": {"electrons_per_atom": 6.0, "centre_eV": -11.85, "lower_mark_eV": -12.1, "upper_mark_eV": -11.3}, "In 5s": {"electrons_per_atom": 1.9, "centre_eV": -3.16, "lower_mark_eV": -5.0, "upper_mark_eV": -0.2}, "In 5p": {"electrons_per_atom": 1.2, "centre_eV": null, "lower_mark_eV": null, "upper_mark_eV": -1.7}, "Th 6d": {"electrons_per_atom": 2.4, "centre_eV": null, "lower_mark_eV": null, "upper_mark_eV": -1.2}, "Th 5f": {"electrons_per_atom": 0.6, "centre_eV": -1.87, "lower_mark_eV": -4.1, "upper_mark_eV": -1.0}, "Te 5s": {"electrons_per_atom": 1.7, "centre_eV": -10.75, "lower_mark_eV": -11.6, "upper_mark_eV": -9.8}, "Te 5p": {"electrons_per_atom": 4.7, "centre_eV": -2.37, "lower_mark_eV": -3.7, "upper_mark_eV": -1.3}}, "shares_within_0.3_eV_of_the_valence_band_top_percent": {"Te 5p": 43, "In 5s": 31, "Th 6d": 17, "Th 5f": 4, "Te 5s": 2, "the rest": 4}, "shares_within_0.3_eV_of_the_conduction_band_bottom_percent": {"Th 6d": 68, "Th 5f": 9, "Te 5p": 8, "Te 5s": 1, "the rest": 14}, "shares_of_the_highest_filled_state_percent": {"Te 5p": 44, "In 5s": 32, "Th 6d": 14, "Th 5f": 7, "Te 5s": 1, "the rest": 2}, "shares_of_the_lowest_empty_state_percent": {"Th 6d": 72, "Te 5p": 6, "Th 5f": 3, "the rest": 18}}, "ground_state": {"method": "r²SCAN+rVV10", "program": "our DFT code", "energy_above_hull_meV_per_atom": 37, "magnetic_order": "none"}, "notes_on_the_results": {"notes": ["Part of In 5p lies far down, among the s bands, which pull its lower mark down to −10.6 eV, and can pull its centre too, which comes out at −3.56 eV, so neither is given as a value.", "Part of Th 6d lies far down, among the s bands, which pull its lower mark down to −9.6 eV, and can pull its centre too, which comes out at −3.34 eV, so neither is given as a value.", "Energies are from the valence-band top, and states are counted down to −12 eV, or −17 for Rb 4p, In 5s, In 5p, Th 6d, Te 5s and Te 5p. A shell may have gaps between its marks, so its centre is a mean and needn't be a level. Weight in a distant band can pull a mark far out, and the centre too.", "The highest energy at which Rb 4p holds most of the states is −11.38 eV, with no empty range between that and the next filled states."]}, "run_times": {"this_property": ["Our DFT code, r²SCAN+rVV10 single point with density of states (12 atoms, 147 k-points, 864-point k-mesh for the density of states): 2.1 min on 16 vCPUs (Intel Xeon)."]}}